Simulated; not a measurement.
{"formula": "Na2MnGe2Se6", "space_group": "I4/mcm", "property": "relaxed structure and ground state", "method": {"name": "MS2", "program": "VASP 6.6.1", "in_general": "The crystal is relaxed with density functional theory in VASP, a plane-wave PAW code, using MS2, a meta-GGA functional, with spin. DFT starts from a learned potential's guess (PET-MAD or PET-OMat) where that lies near the starting structure, and from the starting structure too where the guess goes far. A few collinear magnetic orders are tried wherever a moment survives, and the relaxation keeps the starting symmetry unless such an order lowers it. All this is at 0 K, for perfectly ordered crystals, without zero-point energy, spin–orbit coupling, a Hubbard U or long-range dispersion forces. VASP gives the energies, forces and stresses, and our own optimiser moves the atoms and the cell, with the stress corrected for the finite cutoff. In our tests, runs on one structure settled in states up to 0.17 eV per atom apart, and volumes were up to 8% too small."}, "structure": {"cell": {"a": 7.806, "c": 19.014}, "sites": [["Na", "8f", 0, 0, 0.1167], ["Mn", "4b", 0, 0.5, 0.25], ["Ge", "8g", 0, 0.5, 0.0843], ["Se", "8h", 0.1618, 0.6618, 0], ["Se", "16l", 0.1693, 0.6693, 0.3413]], "relaxed_in": "MS2", "starting_structure": "a measured one from the Crystallography Open Database", "before_relaxation": {"space_group": "I4/mcm", "cell": {"a": 7.772, "c": 19.077}, "sites": [["Na", "8f", 0, 0, 0.113], ["Mn", "4b", 0, 0.5, 0.25], ["Ge", "8g", 0, 0.5, 0.0842], ["Se", "8h", 0.1624, 0.6624, 0], ["Se", "16l", 0.1705, 0.6705, 0.3423]]}}, "values": {"volume_Å3_per_atom": 26.33, "density_g_per_cm3": 4.13, "formation_energy_eV_per_atom": -0.66, "band_gap_eV": 1.59, "least_direct_gap_eV": 1.75, "magnetic_order": "antiferromagnetic", "net_spin_moment_μB_per_formula_unit": 0.0, "largest_atomic_spin_moment_μB": 4.26}, "measured": ["Measured at 153 K: a = 7.772 Å and c = 19.077 Å (Zhou et al., Journal of Materials Chemistry C, 2016; COD 7235124). The relaxed volume is 0.5% larger. In the measured cell, the relaxed fractional coordinates put every atom within 0.08 Å of its measured place."], "notes_on_the_results": {"notes": ["Relaxed Na₂MnGe₂Se₆: space group I4/mcm, 22 atoms in the primitive cell, 26.33 Å³ per atom, 4.13 g/cm³", "Neighbours: Na has 8 Se (4 at 3.01 and 4 at 3.67 Å). Mn has 4 Se at 2.55 Å [MnSe₄ tetrahedron, angles 94 to 118°]. Ge has 4 Se (2 at 2.34 and 2 at 2.40 Å) [GeSe₄ tetrahedron, angles 96 to 114°]. Se1 has 2 Ge at 2.40 Å (84° apart) and 4 Na at 3.67 Å. Se2 has 1 Ge at 2.34 Å, 1 Mn at 2.55 Å (Ge–Se–Mn 80°) and 2 Na at 3.01 Å. The shortest Mn–Ge distance is 3.15 Å, Ge–Ge 3.20 Å and Na–Ge 3.95 Å.", "DFT ends in this structure both from the starting structure and from a learned potential's guess.", "Formation energy: −0.660 eV per atom, from bcc Na (space group Im-3m), antiferromagnetic distorted δ-Mn (space group I4/mmm, not its usual form), Ge (space group Fd-3m) and trigonal Se (space group P3_121).", "Magnetism: antiferromagnetic, with no net moment. Spins are opposed in all of the Mn–Mn pairs at 5.52 Å and in none at 7.81 Å. The spins form alternating (101) layers, 3.6 Å apart. The moments within atomic spheres, whose radii are about 0.4 of each atom's shortest bond and so grow with it, are Mn ±4.26 μB.", "No state is clearly lower than this one, of those found from seven collinear starts. On the structure relaxed from parallel spins, rougher runs with fewer k-points give the states these energies in meV per Mn, by the share of Mn–Mn pairs that are opposed: all at 5.52 Å and none at 9.51 Å, −6.7; half at 5.52 Å and half at 9.51 Å, −6.0; none at 5.52 Å and all at 9.51 Å, −5.1; this order (all at 5.52 Å and all at 9.51 Å), −4.7; parallel, 0. With the full k-points, and relaxed only where that promised a gain, this state lies 3.9 meV per Mn below parallel spins. Relaxing this order promised next to no gain, so its structure is the one to which the parallel start relaxed. The list leaves out further states, from −4.2 up.", "Band gap (MS2): 1.59 eV, indirect, from a point near k = (0.14, 0.14, 0) to the zone-boundary point k = (0, 0, 1). The least direct gap is 1.75 eV, at the zone-boundary point k = (0.5, 0.5, 0). Here k is in the reciprocal axes of the conventional cell."]}, "run_times": {"this_calculation": ["VASP, MS2 single point, 14 runs (spin-polarised): from 4.8 min (22 atoms, 16 k-points, light settings) to 43 min (44 atoms, 16 k-points, light settings) on 16 vCPUs, summing to 3.9 h.", "The learned potential PET-OMat, finite-difference Hessian to precondition DFT's relaxation, 2 runs (22 atoms): 9 to 10 s each on 4 vCPUs (AMD EPYC).", "VASP, MS2 relaxation, 2 runs (22 atoms, 9 k-points, spin-polarised): 25 min (4 steps) and 33 min (5 steps) on 16 vCPUs (Intel Xeon).", "VASP, MS2 single point with band energies (22 atoms, 32 k-points, bands at 79 k-points, spin-polarised): 61 min on 16 vCPUs (AMD EPYC).", "Together these used 94 vCPU-hours."]}}